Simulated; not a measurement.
{"formula": "Rb4CuSi2O7", "space_group": "P-1", "property": "electric field gradients and quadrupole couplings", "method": {"name": "r²SCAN+U (U = 3 eV on Cu)", "program": "dft", "known_error": "In our tests on 74 crystals, none a known magnet or with a U, 83 quadrupole couplings lay typically 10% from the measured ones, but small ones can be far off, and in four salts with nearly degenerate d orbitals Fe's Mössbauer splittings were mostly 1.6 to 3 times too large."}, "notes": ["The gradients are for atoms at rest. Vzz is the tensor's principal value of largest size. A coupling is the size of eQVzz/h, for the isotope's tabulated quadrupole moment Q (Stone, IAEA, INDC(NDS)-0833, 2021). A site's number counts its element's sites in the structure's order.", "The gradients are those of the magnetic state, whose order, uneven filling of the orbitals or slight distortion can give a site a gradient or an asymmetry that the structure's symmetry forbids. Where it makes a site's atoms differ, the largest is given. An NQR line leaves out the hyperfine field of that order, which would split it.", "The remaining notes are on the crystal's structure and ground state.", "In our tests on ten oxides and oxychlorides of divalent Cu, the gap in r²SCAN with a U missed measured ones by 0.4 eV on average, and was from 1.0 too narrow to 0.4 too wide.", "r²SCAN+U can choose the wrong magnetic order, or give one to a crystal that really has none."], "caution": "Some of these results are doubtful; see the notes after them.", "values": {"sites": {"Rb1": {"Vzz_1e21_V_per_m2": 6.76, "asymmetry": 0.28, "isotope": "87Rb", "quadrupole_coupling_size_MHz": 21.8, "highest_NQR_line_MHz": 11.0}, "Rb2": {"Vzz_1e21_V_per_m2": 5.91, "asymmetry": 0.4, "isotope": "87Rb", "quadrupole_coupling_size_MHz": 19.1, "highest_NQR_line_MHz": 9.79}, "Cu": {"Vzz_1e21_V_per_m2": -4.65, "asymmetry": 0.48, "Vzz_axis": "at 88° to its shortest bond (to O)", "isotope": "63Cu", "quadrupole_coupling_size_MHz": 24.7, "highest_NQR_line_MHz": 12.8}, "Si": {"Vzz_1e21_V_per_m2": -3.78, "asymmetry": 0.53}, "O1": {"Vzz_1e21_V_per_m2": 8.95, "asymmetry": 0.28, "isotope": "17O", "quadrupole_coupling_size_MHz": 5.54, "highest_NQR_line_MHz": 1.64}, "O2": {"Vzz_1e21_V_per_m2": -4.47, "asymmetry": 0.94, "isotope": "17O", "quadrupole_coupling_size_MHz": 2.77, "highest_NQR_line_MHz": 0.74}, "O3": {"Vzz_1e21_V_per_m2": 3.81, "asymmetry": 0.41, "isotope": "17O", "quadrupole_coupling_size_MHz": 2.36, "highest_NQR_line_MHz": 0.686}, "O4": {"Vzz_1e21_V_per_m2": -4.81, "asymmetry": 0.81, "isotope": "17O", "quadrupole_coupling_size_MHz": 2.98, "highest_NQR_line_MHz": 0.813}}}, "structure": {"cell": {"a": 6.283, "b": 7.119, "c": 7.154, "alpha": 114.49, "beta": 100.52, "gamma": 107.75}, "sites": [["Rb", "2i", 0.1809, 0.4211, 0.7792], ["Rb", "2i", 0.4345, 0.9564, 0.723], ["Cu", "1a", 0, 0, 0], ["Si", "2i", 0.2825, 0.4203, 0.2751], ["O", "1h", 0.5, 0.5, 0.5], ["O", "2i", 0.0251, 0.2605, 0.2676], ["O", "2i", 0.2952, 0.6419, 0.2626], ["O", "2i", 0.3136, 0.2299, 0.0641]], "relaxed_in": "r²SCAN+U (U = 3 eV on Cu)", "starting_structure": "a calculated one from the Materials Project"}, "ground_state": {"method": "r²SCAN+U", "program": "dft", "energy_above_hull_meV_per_atom": 0, "magnetic_order": "antiferromagnetic"}, "notes_on_the_results": {"notes": ["By Löwdin's projections, Cu's d orbitals hold 9.35 electrons, and dxy + dx²−y² − (dxz + dyz)/2 − dz² is −0.54, with z along the axis of Vzz. These counts move charge from anions to cations, so they compare only between sites with like neighbours, and to about 0.03 electron. A positive imbalance makes Vzz more positive, but uneven p orbitals, which aren't counted, often outweigh it.", "Where the asymmetry is near 1, Vzz's sign and axis say little.", "The remaining notes are on the crystal's structure and ground state.", "The electrons with a U may settle in several states, and this is the lowest that a search found in this cell."]}, "run_times": {"this_property": ["r²SCAN+U single point with electric field gradients (28 atoms, 90 k-points, spin-polarised): 34 s on 16 vCPUs (AMD EPYC).", "r²SCAN+U single point (28 atoms, 90 k-points, spin-polarised): 51 s on 16 vCPUs (AMD EPYC).", "Together these used 23 vCPU-minutes."]}}